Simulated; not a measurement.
{"formula": "Au6InGa2", "space_group": "C2/c", "property": "relaxed structure and formation energy", "method": {"name": "r²SCAN", "program": "dft", "known_error": "On alloys and other crystals with few anions or none in our tests, it missed measured formation enthalpies by 0.05 eV per atom and volumes by 1.5% on average. Its competing phases and elements may have used any of our builds. Put on one zero, their energies agreed within 0.13 meV per atom in nine of ten, but about one magnetic run in fifty ended in another state."}, "notes": ["A learned potential took the relaxation's first steps, and DFT finished it. No distortion of lower symmetry was looked for, except any that an order of spins or orbitals brings, so the crystal may be unstable against one.", "The values with spin–orbit coupling rest on a further run, with no atom moved. All the others leave it out.", "The hull is built from a list of measured and predicted phases of these elements, in the same method. Most of those were relaxed by a learned potential and then loosely by DFT, which in a few left the potential's cell as it was.", "In our tests the cohesive energies of 22 transition metals missed by 0.4 eV per atom on average, and a compound carries its elements' errors in proportion.", "The states at the Fermi level are averaged over about 0.1 eV.", "A label such as Au1 counts that element's sites, in the structure's order.", "The formation energy is relative to fcc Au, tetragonal In and α-Ga.", "Our list of phases has no other structure of this formula, so none was compared."], "structure": {"cell": {"a": 16.928, "b": 9.042, "c": 4.426, "beta": 102.13}, "sites": [["Au", "8f", 0.0697, 0.1011, 0.0435], ["Au", "8f", 0.1139, 0.3938, 0.3027], ["Au", "8f", 0.2461, 0.3945, 0.853], ["In", "4e", 0, 0.6427, 0.25], ["Ga", "8f", 0.1625, 0.1557, 0.6045]], "relaxed_in": "r²SCAN", "before_relaxation": {"source": "a calculated one from the Alexandria database", "space_group": "C2/c", "cell": {"a": 17.338, "b": 9.215, "c": 4.356, "beta": 100.5}, "sites": [["Au", "8f", 0.0673, 0.1035, 0.0525], ["Au", "8f", 0.1161, 0.3932, 0.297], ["Au", "8f", 0.2456, 0.393, 0.8489], ["In", "4e", 0, 0.6423, 0.25], ["Ga", "8f", 0.1611, 0.1551, 0.6111]]}}, "values": {"formation_energy_eV_per_atom": -0.139, "energy_above_hull_meV_per_atom": 28, "cohesive_energy_eV_per_atom": 3.32, "band_gap_eV": 0.0, "states_at_fermi_level_per_eV_per_atom": 0.26, "unenhanced_sommerfeld_coefficient_mJ_per_K2_per_mol_of_atoms": 0.62, "density_g_per_cm3": 14.4, "volume_Å3_per_atom": 18.4, "magnetic_order": "none", "formation_energy_with_spin_orbit_eV_per_atom": -0.142, "band_gap_with_spin_orbit_eV": 0.0, "states_at_fermi_level_with_spin_orbit_per_eV_per_atom": 0.27, "dimensions_of_bonding": 3, "is_polar": false, "nearest_neighbours_Å": {"Au–Ga": 2.58, "Au–In": 2.79}, "neighbours": {"Au1": "3 Ga (1 at 2.69 and 2 at 2.79 Å), 1 In at 2.79 Å and 7 Au at 2.87 to 3.27 Å", "Au2": "1 Ga at 2.58 Å, 3 In (1 at 2.80, 1 at 2.94 and 1 at 3.06 Å) and 6 Au at 2.92 to 3.29 Å", "Au3": "4 Ga at 2.61 to 2.83 Å and 7 Au at 2.91 to 3.29 Å", "In": "8 Au at 2.79 to 3.06 Å, 2 In at 3.40 Å and 2 Ga at 3.47 Å", "Ga": "8 Au at 2.58 to 2.83 Å and 1 In at 3.47 Å"}, "shortest_distances_of_other_pairs_Å": {"Ga–Ga": 3.58}, "lowest_mixture_of_other_formulas": [{"formula": "Au3Ga2", "space_group": "Pnma", "share_of_atoms": 0.556, "formation_energy_eV_per_atom": -0.187, "structure_is_from": "Alexandria"}, {"formula": "Au10In3", "space_group": "P6_3/m", "share_of_atoms": 0.413, "formation_energy_eV_per_atom": -0.131, "structure_is_from": "the Materials Project"}, {"formula": "AuIn", "space_group": "Cmcm", "share_of_atoms": 0.032, "formation_energy_eV_per_atom": -0.28, "structure_is_from": "our own calculations"}], "energy_above_that_mixture_meV_per_atom": 28}, "notes_on_the_results": {"notes": ["No lower state came from starting with parallel spins."]}, "run_times": {"relaxation_and_ground_state": ["The learned potential PET-MAD, first guess at the structure, which DFT may not use (18 atoms): 19 s on 4 vCPUs (AMD EPYC).", "r²SCAN single point (18 atoms, 40 k-points, spin-polarised): 55 s on 4 vCPUs (Intel Xeon).", "r²SCAN single point, 4 runs (18 atoms): from 9 s (96 k-points, light settings) to 59 s (270 k-points) on 16 vCPUs (Intel Xeon), summing to 1.9 min.", "r²SCAN relaxation, 2 runs (18 atoms): 46 s (135 k-points, 6 steps) and 51 s (270 k-points, 5 steps) on 16 vCPUs (Intel Xeon).", "r²SCAN single point with band energies (18 atoms, 135 k-points, bands at 186 k-points): 55 s on 16 vCPUs (Intel Xeon).", "r²SCAN single point with density of states (18 atoms, 60 k-points, 480-point k-mesh for the density of states): 30 s on 16 vCPUs (Intel Xeon).", "r²SCAN+SOC single point with density of states (18 atoms, 60 k-points, 480-point k-mesh for the density of states): 2.7 min on 16 vCPUs (Intel Xeon).", "Together these used 2.1 vCPU-hours."]}}